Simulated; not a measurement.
{"formula": "KTl(HF2)2", "space_group": "I422", "property": "refractive index and optical absorption", "method": {"name": "r²SCAN by independent particles, moved to HSE06's gap, without excitons, local fields, phonons or spin–orbit coupling", "program": "dft", "known_error": "In our tests on 54 crystals with direct gaps over 1.2 eV, it missed the refractive index measured below the gap by 3% on average, while Abbe numbers were about a quarter too high, and absorption near the edge was often only half the measured."}, "notes": ["If p, d or f levels of Tl form a band edge, spin–orbit coupling mixes them, which can shrink the spread between polarisations.", "The onsets share the error of HSE06's gap. In our tests on ten halides of Tl or Pb, HSE06 without spin–orbit coupling missed the measured gap by 0.3 eV on average, either way.", "In our tests on five halides of Tl or Pb, HSE06's gap with the coupling was 0.4 to 1.0 eV narrower than the measured one.", "Coordinates of k are in the reciprocal axes of the conventional cell.", "The remaining notes are on the crystal's structure and ground state.", "Without spin–orbit coupling, the gap in r²SCAN of a halide of Tl or Pb is typically about 10% too narrow.", "With spin–orbit coupling a gap in r²SCAN is usually too narrow, so it needn't be nearer the real one than the gap without."], "caution": "Some of these results are doubtful; see the notes after them.", "structure": {"cell": {"a": 5.72, "c": 7.056}, "sites": [["K", "2a", 0, 0, 0], ["Tl", "2b", 0, 0, 0.5], ["H", "4d", 0, 0.5, 0.25], ["F", "8j", 0.3592, 0.8592, 0.25]], "relaxed_in": "r²SCAN", "starting_structure": "a calculated one from the Open Quantum Materials Database"}, "values": {"refractive_index_at_long_wavelengths": 1.57, "electronic_permittivity": 2.48, "refractive_index_at_589_nm": 1.59, "refractive_index_at_589_nm_by_polarisation": {"across c": 1.6, "along c": 1.59}, "birefringence_at_long_wavelengths": 0.009, "birefringence_at_589_nm": 0.009, "abbe_number": 41, "onset_of_direct_absorption_at_1_per_μm_eV": 6.48, "onset_above_band_gap_eV": 0.72, "onset_of_direct_absorption_at_10_per_μm_eV": 6.54, "direct_absorption_at_589_nm_per_μm": 0, "efficiency_of_an_ideal_solar_cell_0.5_μm_thick_by_direct_absorption_percent": 0.0}, "ground_state": {"method": "r²SCAN", "program": "dft", "energy_above_hull_meV_per_atom": 7, "magnetic_order": "none"}, "notes_on_the_results": {"notes": ["Every transition is moved up by 0.80 eV, which makes the least direct gap 6.48 eV, as in HSE06. The band gap in HSE06 is 5.76 eV, and without phonons nothing is absorbed between the two.", "The transition across r²SCAN's least direct gap, at the zone-boundary point k = (0.5, 0.5, 0), is allowed: its Kane energy 2|p|²/m is 3.38 eV, as a mean over polarisations (5.1 across c and 0.00 along c).", "Some polarisation reaches 1 per μm at 6.48 eV, and at 6.57 eV all of them do, a spread of 0.09 eV. By axis, it is first reached at 6.48 eV across c and 6.57 eV along c.", "Up to 13 eV, the mean ε₂, smoothed by 0.1 eV, has peaks of 5.3 at 6.9 eV, 2.0 at 8.9 eV and 0.85 at 12.0 eV.", "Spin–orbit coupling, which is left out, narrows the least direct gap by 0.68 eV, and may move the onsets by as much."]}, "run_times": {"this_property": ["HSE06 single point with band energies (8 atoms, 75 k-points, bands at 5 k-points): 13 s on 16 vCPUs (AMD EPYC).", "r²SCAN single point with independent-particle optics (8 atoms, 144 k-points, 72-point k-mesh for the optics, 53 bands, k·p interpolation between the k-points): 11 s on 4 vCPUs (AMD EPYC).", "r²SCAN single point with independent-particle optics (8 atoms, 144 k-points, 1 k-point for the optics, 18 empty bands): 4 s on 4 vCPUs (AMD EPYC).", "Together these used 4.5 vCPU-minutes."]}}